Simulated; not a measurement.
{"formula": "Ga3AlN4", "space_group": "Cm", "property": "point defect", "of": {"defect": "O on N's site", "site": ["N", "2a", 0.4379, 0, 0.7712]}, "method": {"name": "r²SCAN supercell at one k-point, searched from several starting structures in PBEsol, corrected for its size, and set against HSE06's band edges", "program": "VASP 6.6.1, with our DFT code for the band edges and the permittivity, and pydefect 0.10.1 for the correction", "known_error": "Twenty donors' levels were 0.15 eV from measured ones on average, but the seven deeper than 0.1 eV were 0.4 off and the worst 1.4; formation energies were 0.5 eV off for Schottky and Frenkel pairs, nearly all in halides, and a like calculation of neutral oxygen vacancies was 0.8 eV off."}, "notes": ["A DX centre isn't ruled out, since the search has missed that deep state of charge −1 in other such donors. Only the nearest neighbours are listed, so longer bonds may be left out. HSE06 often makes so wide a gap too narrow, by a few tenths of an eV or, in the widest, by over 2 eV, so levels may lie further from one edge or both than is given, and one just inside the true gap may be missed. The edges' error also passes into the formation energies of charged states, and of those with a shallow or localised carrier.", "The remaining notes are on the crystal's structure and ground state.", "The gap in r²SCAN is typically 20 to 30% too narrow, by our tests."], "caution": "Some of these results are doubtful; see the notes after them.", "structure": {"cell": {"a": 11.647, "b": 3.164, "c": 5.477, "beta": 118.05}, "sites": [["Ga", "2a", 0, 0, 0], ["Ga", "2a", 0.2487, 0, 0.5817], ["Ga", "2a", 0.498, 0, 0.4964], ["Al", "2a", 0.7482, 0, 0.0808], ["N", "2a", 0.1908, 0, 0.1837], ["N", "2a", 0.4379, 0, 0.7712], ["N", "2a", 0.6879, 0, 0.6937], ["N", "2a", 0.9332, 0, 0.2651]], "relaxed_in": "r²SCAN", "starting_structure": "an ordered model of a disordered alloy, made by putting other elements into a structure from the Materials Project or the Crystallography Open Database and relaxing it with the learned potential PET-OMat"}, "values": {"host_band_gap_eV": 3.73, "stable_charges": [1, 0], "further_charges_may_be_stable": true, "transition_levels": [{"charges": "+1/0", "above_valence_band_eV": 3.69, "below_conduction_band_eV": 0.04, "kind": "shallow donor"}], "formation_energy_with_fermi_level_at_valence_band_top_eV": {"+1": -1.45, "0": 2.24, "-1": 6.72}, "formation_energy_with_fermi_level_in_mid_gap_eV": 0.41, "growth_for_these_energies": {"favours_the_defect": "most", "chemical_potentials_from_elements_at_0_K_eV": {"O": -4.21, "N": -1.31}, "in_equilibrium_with": ["elemental Ga", "solid GaN from the Materials Project", "solid Al₂O₃ from the Materials Project"]}}, "ground_state": {"method": "r²SCAN", "program": "our DFT code", "energy_above_hull_meV_per_atom": 4, "magnetic_order": "none"}, "notes_on_the_results": {"notes": ["Charges from +1 to −1 were calculated, in a supercell of 72 atoms whose images lie 9.5 Å apart. There, at one mean-value k-point, away from Γ, VASP relaxed twelve defect structures with PBEsol, and then, with r²SCAN, the best at each charge that the defect held. A relaxation stops, often at its first step in the second functional, once it is predicted to gain under 4 meV more in the first or 8 meV in the second, and that gain is counted. One that runs out of steps may have up to 50 meV left. The size correction (after Kumagai and Oba) uses a static permittivity of 9.0 to 10.1 by axis. Of three sites it is on the one that is lowest at a charge of +1, by 0.01 and 0.04 eV in PBEsol. Its other charges were started only there, and on another site its levels may differ. Of the four sites that N has, only three were calculated.", "Aligned by the mean electrostatic potential, HSE06's valence-band top lies 0.59 eV below r²SCAN's, and its conduction-band bottom 0.26 eV above r²SCAN's, whose gap is 2.89 eV with the supercell's settings. Unless it is said below, a deep level stays put while those edges move, so its depth changes by that edge's shift.", "The level (+1/0) is shallow: no deeper state of its electron was found by a search that began in PBEsol, and a hydrogen-like model with a calculated band mass of 0.22 free-electron masses binds it by roughly 0.035 eV. No negative state was found to be stable in the gap (though the crossing (+1/−1) lies only 0.36 eV inside the conduction band).", "At a charge of +1, it has 4 Ga at 2.01 Å, where N had 4 Ga at 1.94 Å.", "At a charge of −1 it or the atoms near it can rearrange, but the best such structure that was found misses being stable by 0.75 eV where it comes nearest: it has 3 Ga at 1.85 to 1.93 Å, where N had 4 Ga at 1.94 Å, and lies 1.1 Å off the site.", "These energies put the crystal 4 meV per atom above its competing phases of other formulas, which is within the functional's error, so it is taken as level with them, which narrows the chemical potentials' range or fixes them.", "N₂ and O₂ are taken as no richer than at 1000 K and 1 bar, and all else is at 0 K. With the Fermi level less than 1.45 eV above the valence-band top its energy is below zero, so it would form until it had pushed the Fermi level back.", "Another form of this crystal is 1 meV per atom lower, so this one may be unstable to a distortion that this supercell can't hold."]}, "run_times": {"this_property": ["Our DFT code, r²SCAN single point (8 atoms, 120 k-points): 7 s on 4 vCPUs (AMD EPYC).", "Our DFT code, HSE06 single point (8 atoms, 135 k-points): 28 s on 16 vCPUs (AMD EPYC).", "Our DFT code, r²SCAN single point with band energies (8 atoms, 243 k-points, bands at 4 k-points): 7 s on 4 vCPUs (AMD EPYC).", "Our DFT code, r²SCAN DFPT Γ-point phonons, permittivity and Born charges with their ground state (8 atoms, 200 k-points, further k-points of its own for the field's response): 19 s on 16 vCPUs (AMD EPYC).", "pydefect, finite-size charge corrections, 14 runs: 2 to 4 s each on 4 vCPUs (Intel Xeon), summing to 36 s.", "Its runs, timed or not, include those on the perfect crystal, and any on an element, but not those behind its hull of competing phases."]}}